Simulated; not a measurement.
{"formula": "Pd2HfAl", "space_group": "Fm-3m", "property": "Bader charges", "method": {"name": "r²SCAN, with Bader's analysis of the density", "program": "our DFT code", "known_error": "In our tests on over 100 crystals, our DFT code's and VASP's mean charges of an element differed by 0.01 e in the median, and by about 0.3 e at most, in perchlorates, where our DFT code's match a calculation with all the electrons."}, "notes": ["A Bader charge is not an oxidation state: in a salt it's usually smaller, and in an alloy it also counts how the atoms share the space.", "Our own script averages the atoms' charges, and gives any maximum of the density on a bond between two like atoms of a non-metal or metalloid to those atoms.", "Electrons between the atoms, as in an electride, count as an atom's unless the density has a maximum there.", "The values leave out spin–orbit coupling."], "values": {"mean_charges_e": {"Pd": -1.49, "Hf": 1.77, "Al": 1.2}, "mean_basin_volumes_Å3": {"Pd": 21.1, "Hf": 12.8, "Al": 10.0}}, "structure": {"cell": {"a": 6.386}, "sites": [["Pd", "8c", 0.25, 0.25, 0.25], ["Hf", "4a", 0, 0, 0], ["Al", "4b", 0.5, 0.5, 0.5]], "relaxed_in": "r²SCAN", "starting_structure": "a calculated one from the Materials Project"}, "ground_state": {"method": "r²SCAN", "program": "our DFT code", "energy_above_hull_meV_per_atom": 0, "magnetic_order": "none"}, "run_times": {"this_property": ["Our DFT code, r²SCAN single point with Bader charges (4 atoms, 15×15×15 k-mesh): 20 s on 4 vCPUs (Intel Xeon)."]}}